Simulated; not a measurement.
{"formula": "MnTi3(PO4)6", "space_group": "R3", "property": "magnetic moments under pressure", "method": {"name": "r²SCAN+U (U = 1.7 eV on Mn and 1.4 eV on Ti), from cells of slightly less and more volume with the shape and atoms relaxed, at 0 K", "program": "dft", "known_error": "In our tests of r²SCAN on three strongly magnetic metals, the net moment's fall with pressure was within 12% of the measured one in two of them, but three times too small in YFe₂, and in 29 crystals whose d ln m/d ln V was 1 or more, another meta-GGA found no magnetic order in half, and typically differed by a factor of two in the rest."}, "notes": ["The remaining notes are on the crystal's structure and ground state.", "r²SCAN+U can choose the wrong magnetic order, or give one to a crystal that really has none."], "caution": "The crystal's structure or ground state is in some doubt; see the notes after the results.", "structure": {"cell": {"a": 8.403, "c": 21.808}, "sites": [["Mn", "3a", 0, 0, 0.0009], ["Ti", "3a", 0, 0, 0.2156], ["Ti", "3a", 0, 0, 0.4932], ["Ti", "3a", 0, 0, 0.7114], ["P", "9b", 0.0045, 0.281, 0.1028], ["P", "9b", 0.0092, 0.7167, 0.6041], ["O", "9b", -0.0165, 0.8023, 0.2645], ["O", "9b", 0.0204, 0.8219, 0.546], ["O", "9b", 0.0707, 0.2205, 0.7571], ["O", "9b", 0.0677, 0.2087, 0.0483], ["O", "9b", 0.1488, 0.4829, 0.1089], ["O", "9b", 0.1536, 0.4789, 0.8283], ["O", "9b", 0.1749, 0.7136, 0.3249], ["O", "9b", 0.2018, 0.7443, 0.6162]], "relaxed_in": "r²SCAN+U (U = 1.7 eV on Mn and 1.4 eV on Ti)", "starting_structure": "a calculated one from the Alexandria database"}, "values": {"log_moment_slope_with_log_volume": null, "hydrostatic_bulk_modulus_GPa": null}, "ground_state": {"method": "r²SCAN+U", "program": "dft", "energy_above_hull_meV_per_atom": 74, "magnetic_order": "ferromagnetic", "kind_of_order_is_decided_in_this_method": false}, "notes_on_the_results": {"notes": ["Under pressure the cell's shape doesn't follow smoothly, so the numbers that follow may be far off, and don't count as results. With 2% less and more volume (steps of 0.02 in ln V), and the shape and atoms relaxed, in the same magnetic order, the pressure changes by +1.02 and −0.95 GPa, which is a bulk modulus of 49.2 GPa. Each 1% of volume changes a by 0.29% and c by 0.42%. The integral of the spin density's size, which is 0.16 μB per atom, changes by −0.10% when squeezed and by +0.15% when stretched, so d ln m/d ln V is 0.06. The net moment doesn't change.", "The remaining notes are on the crystal's structure and ground state.", "The magnetic order is undecided, since the lowest states are too close to rank with confidence.", "A distortion to a lower symmetry strains the crystal by up to 0.3% and shifts atoms by up to 0.08 Å, which is averaged out in the structure that is given.", "The ground state's Fermi level lies about 0.2 eV below a gap of about 1.9 eV, with 2 holes between them for every 34 atoms.", "The crystal comes out as a metal with its U, which suits insulators: a U favours moments, and an order of charges or orbitals that would open a gap can be missed."]}, "run_times": {"this_property": ["r²SCAN+U relaxation in a fixed cell, 11 runs (34 atoms, 6×6×6 k-mesh, spin-polarised): from 3.2 min (1 step) to 12 min (9 steps) on 16 vCPUs, summing to 87 min."]}}